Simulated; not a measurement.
{"formula": "Ti5Ge1.5Si1.5", "space_group": "P6_3/mcm", "property": "random alloy", "of": {"alloy": "Ti5(Ge1-xSix)3", "x": 0.5}, "method": {"name": "r²SCAN on a special quasirandom cell of 64 atoms, at 0 K and without the entropy of mixing", "program": "The DFT code, and icet 4.0 for the arrangement", "known_error": "We have no test on such alloys, and in our tests on eight alloys of two metals, the mixing energy missed the measured or fitted one by 17 meV per atom on average, and by 48 in Cu–Au."}, "notes": ["Neither end member was found to have moments, and the cell was calculated without spin.", "The distances are means over each shared site's 11 nearest atoms.", "The formation energy is relative to ω-Ti (lower in r²SCAN than its usual form), diamond Si and diamond Ge."], "values": {"mixing_energy_meV_per_atom": 0.0, "interaction_parameter_eV_per_shared_site": 0.0, "formation_energy_eV_per_atom": -0.776, "density_g_per_cm3": 5.17, "volume_Å3_per_atom": 15.68, "volume_above_vegards_law_percent": 0.0, "mean_nearest_neighbour_distances_Å": {"Ti–Ge": 2.68, "Ti–Si": 2.65, "Ge–Ge": 3.08, "Ge–Si": 3.06, "Si–Si": 3.03}}, "structure": {"cell": {"a": 7.495, "c": 5.156}, "sites": [["Ti", "4d", "1/3", "2/3", 0], ["Ti", "6g", 0.2509, 0, 0.25], [{"Ge": 0.5, "Si": 0.5}, "6g", 0.6096, 0, 0.25]], "relaxed_in": "r²SCAN", "starting_structure": "one between the relaxed Ti5Ge3 and Ti5Si3, both begun in the structure of Ti5Ge3, which is a measured one from the Crystallography Open Database"}, "ground_state": {"method": "r²SCAN", "program": "dft", "energy_above_hull_meV_per_atom": 0}, "notes_on_the_results": {"notes": ["The mixing energy takes the end members on the cell's own k-points, and would be 0.0 meV per atom with them on their usual meshes. In our tests on small cells of metals, the k-points left errors of up to 4 meV per atom in the mixing energy.", "The structure is the supercell's average, in Ti5Ge3's symmetry, and the atoms lie up to 0.05 Å from its sites. A learned potential took the relaxation's first steps, and DFT finished it.", "Another structure of this formula, one from Alexandria in space group P-62m, lies 2 meV per atom above the crystal, which counts as a tie, and has nearly the same volume."]}, "run_times": {"this_property": ["r²SCAN single point, 10 runs (16 atoms): from 8 s (175 k-points, light settings) to 38 s (175 k-points, spin-polarised, light settings) on 4 vCPUs (AMD EPYC), summing to 3.4 min.", "r²SCAN single point, 3 runs (spin-polarised, light settings): from 9 s (16 atoms, 175 k-points) to 50 s (32 atoms, 100 k-points) on 16 vCPUs (AMD EPYC), summing to 96 s.", "r²SCAN relaxation (16 atoms, 175 k-points, 5 steps): 8 s on 16 vCPUs (AMD EPYC).", "r²SCAN single point with band energies (16 atoms, 216 k-points, bands at 104 k-points): 13 s on 16 vCPUs (AMD EPYC).", "The learned potential PET-MAD, first guess at the structure, which DFT may not use (16 atoms): 15 s on 4 vCPUs (AMD EPYC).", "r²SCAN single point, 10 runs (16 atoms): from 8 s (175 k-points, light settings) to 54 s (175 k-points, spin-polarised, light settings) on 4 vCPUs (AMD EPYC), summing to 3.3 min.", "r²SCAN single point, 6 runs: from 8 s (16 atoms, 175 k-points, spin-polarised, light settings) to 3.5 min (64 atoms, 112 k-points) on 16 vCPUs (AMD EPYC), summing to 6.3 min.", "r²SCAN relaxation, 3 runs: from 8 s (16 atoms, 200 k-points, 5 steps) to 3.0 min (64 atoms, 48 k-points, 4 steps) on 16 vCPUs (AMD EPYC), summing to 3.3 min.", "r²SCAN single point with band energies (16 atoms, 216 k-points, bands at 104 k-points): 15 s on 16 vCPUs (AMD EPYC).", "The learned potential PET-MAD, relaxations of the shaken end members, with the choice of their supercell (64 atoms): 23 s on 4 vCPUs (Intel Xeon).", "icet and the learned potential PET-MAD, search for a special quasirandom structure, and its relaxation to start DFT from (64 atoms): 43 s on 4 vCPUs (AMD EPYC).", "Together these used 3.7 vCPU-hours.", "Its runs, timed or not, include those on its pure end members."]}}